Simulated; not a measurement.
{"formula": "LaMnZn11", "space_group": "C2/m", "property": "altermagnetism and spin splitting", "method": {"name": "r²SCAN", "program": "dft", "known_error": "Its classing of a given order agreed with a second analysis for all 137 antiferromagnets in our tests, so it is as sure as the calculated order and structure."}, "notes": ["These values belong to the calculated collinear order, which may well not be the real one, and another order would have others.", "The remaining notes are on the crystal's structure and ground state.", "r²SCAN can give a metal moments that are too large, or that the real one lacks, and can choose the wrong order."], "caution": "The crystal's structure or ground state is in some doubt; see the notes after the results.", "values": {"is_altermagnet": false, "largest_spin_moment_within_a_sphere_μB": 3.67}, "structure": {"cell": {"a": 5.126, "b": 12.7, "c": 6.845, "beta": 112.08}, "sites": [["La", "2a", 0, 0, 0], ["Mn", "2d", 0, 0.5, 0.5], ["Zn", "2c", 0, 0, 0.5], ["Zn", "4e", 0.25, 0.25, 0], ["Zn", "8j", 0.1137, 0.3854, 0.2273], ["Zn", "8j", 0.1929, 0.1772, 0.3578]], "relaxed_in": "r²SCAN", "starting_structure": "a calculated one from the Alexandria database"}, "ground_state": {"method": "r²SCAN", "program": "dft", "energy_above_hull_meV_per_atom": 45, "magnetic_order": "antiferromagnetic"}, "notes_on_the_results": {"notes": ["In the calculated order, spins are opposed in all of the Mn–Mn pairs at 5.13 Å and in half at 6.84 Å. The real crystal's pattern can be another.", "It isn't an altermagnet, since a translation takes one spin's atoms to the other's, which makes the two spins' bands the same at every k-point. None of the orders that were searched is one.", "The remaining notes are on the crystal's structure and ground state.", "A non-collinear magnetic order, of which none was calculated, is likely to be lower."]}}